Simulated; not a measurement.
{"material": "amorphous SiO₂/largely crystalline HfO₂ with an oxide layer of 75% Ta and 25% Sc", "family": "dipole layers between amorphous silica and largely crystalline hafnia", "design": {"dopant": "Sc", "codopant": "Ta", "share": 75}, "added_cations_1e14_per_cm2": {"Sc": 1.81, "Ta": 5.44}, "method": "Learned potentials made this structure. NEP89 quenched the two films, and PET-MAD relaxed them, and then, with every mass set to 25 u, melted the middle of the stack at 5000 K, held it at 3200 K for 4.5 ps, cooled it to 1400 K in 9 ps and then to 100 K, and relaxed it. r²SCAN at 500 eV (PAW, Γ point, dipole correction) then relaxed it for up to 12 steps, towards 0.12 eV/Å. Atoms tagged 0 stayed where the potentials put them, and those tagged 2 moved as one body. The undoped stacks' and crystalline oxides' values were calculated beforehand in the DFT code, with the same PAW files. A threshold shift is the vacuum step of a blank, which is the same stack with a layer of HfO₂, less this stack's.", "check_against_measurements": "This method missed its check: for six elements, differences between mean shifts were 0.32 V off, where 0.25 was allowed and predicting no change gives 0.44. That supports a large change's direction, and not its size. The other quantities are unchecked. Measured with Sc alone, in other stacks: −0.05 V for a whole film of its oxide, with fixed charge taken out (Adachi et al., ECS Transactions 11(4), 157, 2007).", "limits": "There is no silicon channel, gate metal or fixed charge, and the layer was put at the interface by hand. The potentials have no explicit long-range electrostatics. PET-MAD's energies favour large dipoles more than r²SCAN's do, so it probably exaggerates differences between layers. The slab's free faces can set its gap. The melt's height is fixed by an assumed volume for each oxide, which the added thickness mostly repeats.", "note": "This is one small glass. Its step scatters from glass to glass by 0.6 to 1.2 V, depending on the layer, so only the mean of many is a prediction. A state's shares are as the DFT code divides it among the atoms, and another division would give other shares.", "zero_of_the_shifts": "The blank only adds HfO₂ to HfO₂, which should shift nothing, yet its vacuum step lies 0.26 ± 0.05 V from that of the stack with no layer, for an unknown cause. So the zero of these shifts is unsure by about that much, and those from the blank were mostly more negative than the measured ones. This layer's mean shift is negative from the blank and positive from the stack with no layer, so the calculation doesn't show which way it moves a threshold.", "threshold_shift_of_all_cells_V": {"mean": -0.075, "standard_error": 0.071, "cells": 124, "mean_from_the_stack_with_no_layer": 0.193}, "r2SCAN": {"vacuum_step_hafnia_less_silica_eV": -0.042, "slab_gap_eV": 3.282, "highest_filled_state_shares": {"Si": 0.0, "O": 0.95, "Hf": 0.05, "Ta": 0.0, "Sc": 0.0}, "lowest_empty_state_shares": {"Si": 0.01, "O": 0.34, "Hf": 0.06, "Ta": 0.56, "Sc": 0.02}, "threshold_shift_V": -2.04, "largest_force_left_eV_per_angstrom": 0.237, "dopants": {"Sc": {"effective_coordination_number": 5.03, "oxygen_bond_angstrom": 2.103, "share_of_its_oxygens_on_Si": 0.4, "share_of_its_oxygens_on_Hf": 0.4}, "Ta": {"effective_coordination_number": 5.44, "oxygen_bond_angstrom": 1.964, "share_of_its_oxygens_on_Si": 0.14, "share_of_its_oxygens_on_Hf": 0.71}}, "Si_O_Si_bridges": 44, "oxygens_on_one_Si": 8, "O_O_bonds": 0}, "structure_from_the_learned_potentials": {"cell_angstrom": [10.5, 10.5, 29.0], "elements": "Si Si Si O O Si O Si O O O O O Si O Si O Si O O O Si O O Si O O O O O Si Si Si O Si Si O Si O O O O Si O Si O O O O O Si Si O O O Si Si O O O Si O O Si O O O O O O O O Hf O O O Hf O O O O O O O O O O O Hf Hf O O O O Hf O Hf Hf Hf Hf Hf O O O O Hf O Hf O Hf Hf O O O O Hf O O Hf O Hf Hf Hf O O Hf Hf O Hf Hf O O O O Hf O O O O O O O O O O O O O Ta O O Sc Ta O O O O O O Ta O O O O Sc Ta Ta O Ta O", "tags": "10000010011110101010001000001111110011000001101000111111111011110110100012221221221222211111122111212121121212221121112221122111221221211122122111111111111111111111111111", "positions_angstrom": [[4.299, 5.045, 11.264], [4.351, 6.326, 8.608], [2.448, 8.462, 7.76], [2.838, 4.144, 5.919], [7.627, 9.33, 5.062], [5.653, 1.527, 7.509], [5.168, 0.716, 8.799], [7.677, 0.293, 5.756], [6.146, 0.677, 6.19], [3.596, 5.296, 12.713], [3.602, 10.487, 15.157], [3.852, 6.163, 10.151], [5.172, 2.109, 15.04], [7.079, 5.138, 5.862], [8.385, 5.314, 11.945], [1.261, 4.443, 6.169], [1.573, 3.981, 10.221], [0.442, 7.311, 6.11], [3.512, 10.28, 10.695], [1.574, 8.473, 6.376], [0.241, 3.421, 5.368], [9.214, 2.897, 5.684], [9.865, 3.212, 12.465], [8.537, 1.519, 5.025], [8.112, 7.9, 5.692], [5.745, 7.101, 8.45], [7.882, 7.853, 7.313], [10.353, 6.924, 7.561], [9.568, 4.01, 9.841], [10.112, 9.998, 11.59], [0.042, 7.615, 9.041], [8.989, 10.005, 10.398], [7.175, 6.2, 11.286], [0.282, 6.217, 9.873], [7.291, 6.694, 8.302], [4.309, 4.074, 6.598], [2.721, 1.202, 20.14], [7.109, 9.071, 12.568], [3.362, 9.729, 8.107], [4.557, 2.524, 6.91], [8.149, 4.062, 5.3], [8.451, 0.153, 7.174], [8.473, 1.536, 8.042], [9.403, 8.656, 9.536], [3.657, 0.366, 9.208], [7.405, 5.312, 7.454], [1.424, 8.432, 9.021], [3.285, 7.091, 7.674], [7.002, 2.208, 8.112], [9.685, 7.836, 5.257], [3.823, 1.461, 14.442], [9.306, 4.159, 11.407], [7.801, 6.485, 9.805], [10.01, 7.769, 16.692], [0.12, 9.366, 14.539], [9.908, 9.989, 13.211], [2.85, 0.469, 12.023], [8.974, 0.894, 9.503], [1.97, 9.967, 12.886], [4.376, 4.826, 8.032], [2.594, 2.754, 10.412], [5.921, 5.192, 11.304], [1.978, 1.77, 11.525], [0.494, 4.701, 9.292], [0.984, 4.418, 7.789], [2.816, 1.777, 9.116], [4.047, 1.163, 12.869], [9.368, 2.627, 7.282], [5.954, 9.557, 13.534], [7.318, 6.586, 5.127], [1.026, 5.926, 5.532], [5.529, 4.662, 5.672], [1.709, 9.892, 19.924], [4.039, 6.381, 22.152], [6.526, 1.135, 23.911], [4.039, 9.881, 22.154], [6.781, 2.746, 19.814], [6.568, 6.382, 21.954], [1.321, 6.377, 21.976], [5.564, 4.61, 20.166], [6.525, 4.633, 23.909], [3.726, 1.127, 23.972], [8.146, 1.353, 20.169], [8.966, 8.129, 23.975], [1.28, 4.628, 23.932], [6.526, 8.138, 23.904], [9.295, 2.874, 22.16], [3.363, 4.777, 16.008], [5.562, 9.628, 15.584], [4.173, 7.992, 18.536], [7.985, 2.966, 15.084], [10.438, 2.918, 18.471], [5.38, 2.84, 18.145], [6.568, 9.888, 21.95], [2.578, 6.378, 23.555], [8.104, 4.561, 19.592], [1.88, 6.103, 19.934], [9.36, 1.049, 18.718], [10.413, 1.126, 22.455], [1.694, 3.284, 16.25], [7.819, 9.879, 23.539], [3.25, 6.229, 18.326], [1.322, 9.879, 21.974], [5.456, 0.562, 17.144], [5.872, 6.289, 17.915], [2.577, 2.877, 23.555], [2.691, 2.577, 17.861], [10.41, 4.626, 22.457], [8.196, 7.451, 19.183], [7.818, 6.379, 23.542], [2.577, 9.878, 23.556], [9.295, 9.877, 22.158], [0.228, 1.094, 20.311], [2.807, 4.34, 19.915], [6.57, 2.877, 21.952], [1.542, 2.806, 19.887], [5.463, 6.078, 14.719], [0.161, 6.467, 18.857], [7.818, 2.876, 23.541], [3.726, 8.128, 23.971], [5.157, 4.631, 22.436], [4.573, 4.692, 17.718], [7.089, 6.098, 15.962], [1.323, 2.873, 21.973], [4.041, 2.88, 22.156], [6.698, 6.309, 19.857], [4.155, 1.2, 18.645], [0.747, 4.929, 17.081], [5.156, 8.132, 22.433], [5.158, 1.131, 22.435], [5.395, 7.838, 20.146], [1.282, 8.13, 23.932], [8.964, 4.626, 23.973], [0.479, 9.963, 18.34], [10.411, 8.129, 22.457], [0.014, 8.498, 20.336], [3.358, 9.859, 18.549], [8.615, 9.789, 17.848], [1.282, 1.13, 23.932], [8.968, 1.125, 23.974], [0.273, 4.569, 20.352], [9.296, 6.378, 22.163], [3.725, 4.63, 23.97], [5.356, 1.335, 20.23], [9.562, 1.004, 13.613], [6.204, 4.251, 16.43], [6.871, 7.512, 12.115], [8.496, 9.134, 13.461], [3.645, 6.092, 14.439], [2.56, 2.412, 14.704], [7.861, 2.262, 17.848], [8.696, 9.346, 15.775], [10.419, 6.068, 15.675], [3.638, 7.858, 13.979], [3.972, 3.522, 10.814], [0.266, 4.292, 14.734], [7.537, 9.819, 11.146], [1.554, 6.764, 14.952], [2.584, 8.003, 20.0], [9.665, 2.676, 14.464], [7.38, 0.428, 15.658], [8.775, 6.229, 14.753], [7.089, 8.17, 15.909], [8.757, 5.387, 17.093], [2.181, 9.032, 14.599], [9.723, 4.732, 18.605], [6.58, 2.156, 16.382], [0.096, 2.007, 15.947], [9.739, 8.316, 18.593], [4.478, 8.323, 16.602]]}, "structure_after_r2SCAN": {"cell_angstrom": [10.5, 10.5, 29.0], "elements": "Si Si Si O O Si O Si O O O O O Si O Si O Si O O O Si O O Si O O O O O Si Si Si O Si Si O Si O O O O Si O Si O O O O O Si Si O O O Si Si O O O Si O O Si O O O O O O O O Hf O O O Hf O O O O O O O O O O O Hf Hf O O O O Hf O Hf Hf Hf Hf Hf O O O O Hf O Hf O Hf Hf O O O O Hf O O Hf O Hf Hf Hf O O Hf Hf O Hf Hf O O O O Hf O O O O O O O O O O O O O Ta O O Sc Ta O O O O O O Ta O O O O Sc Ta Ta O Ta O", "tags": "10000010011110101010001000001111110011000001101000111111111011110110100012221221221222211111122111212121121212221121112221122111221221211122122111111111111111111111111111", "positions_angstrom": [[4.457, 5.103, 11.266], [4.351, 6.326, 8.608], [2.448, 8.462, 7.76], [2.838, 4.144, 5.919], [7.627, 9.33, 5.062], [5.653, 1.527, 7.509], [5.193, 0.686, 8.788], [7.677, 0.293, 5.756], [6.146, 0.677, 6.19], [3.889, 5.261, 12.776], [4.115, 10.378, 15.126], [3.882, 6.175, 10.163], [5.784, 1.892, 14.899], [7.079, 5.138, 5.862], [8.484, 5.195, 11.912], [1.261, 4.443, 6.169], [1.711, 4.01, 10.216], [0.442, 7.311, 6.11], [3.503, 10.234, 10.667], [1.574, 8.473, 6.376], [0.241, 3.421, 5.368], [9.214, 2.897, 5.684], [10.116, 3.173, 12.436], [8.537, 1.519, 5.025], [8.112, 7.9, 5.692], [5.745, 7.101, 8.45], [7.882, 7.853, 7.313], [10.353, 6.924, 7.561], [9.686, 3.942, 9.842], [10.518, 10.08, 11.419], [0.074, 7.591, 9.046], [9.267, 10.079, 10.378], [7.397, 6.238, 11.278], [0.337, 6.199, 9.873], [7.291, 6.694, 8.302], [4.309, 4.074, 6.598], [3.491, 1.174, 20.11], [7.675, 9.106, 12.6], [3.362, 9.729, 8.107], [4.557, 2.524, 6.91], [8.149, 4.062, 5.3], [8.451, 0.153, 7.174], [8.473, 1.536, 8.042], [9.485, 8.683, 9.512], [3.678, 0.358, 9.204], [7.405, 5.312, 7.454], [1.461, 8.399, 9.03], [3.285, 7.091, 7.674], [7.002, 2.208, 8.112], [9.685, 7.836, 5.257], [4.365, 1.322, 14.381], [9.435, 4.065, 11.41], [7.924, 6.5, 9.755], [10.619, 7.698, 16.616], [0.647, 9.145, 14.512], [10.71, 9.94, 13.093], [3.026, 0.485, 12.029], [9.116, 0.946, 9.451], [2.064, 10.016, 12.902], [4.376, 4.826, 8.032], [2.76, 2.813, 10.44], [6.052, 5.37, 11.258], [2.246, 1.865, 11.636], [0.579, 4.683, 9.312], [0.984, 4.418, 7.789], [2.888, 1.797, 9.16], [4.364, 0.944, 12.795], [9.368, 2.627, 7.282], [6.511, 9.562, 13.568], [7.318, 6.586, 5.127], [1.026, 5.926, 5.532], [5.529, 4.662, 5.672], [2.46, 9.859, 19.814], [4.875, 6.355, 22.045], [7.362, 1.109, 23.804], [4.875, 9.855, 22.047], [7.525, 2.719, 19.7], [7.405, 6.356, 21.847], [2.158, 6.351, 21.868], [6.323, 4.582, 20.08], [7.361, 4.607, 23.802], [4.563, 1.102, 23.865], [8.941, 1.379, 20.058], [9.802, 8.103, 23.868], [2.117, 4.602, 23.824], [7.362, 8.112, 23.797], [10.132, 2.848, 22.053], [3.977, 4.712, 16.002], [6.175, 9.599, 15.559], [4.922, 7.993, 18.458], [8.588, 2.886, 15.006], [11.117, 2.928, 18.436], [6.034, 2.813, 18.06], [7.404, 9.862, 21.843], [3.414, 6.352, 23.448], [8.853, 4.532, 19.504], [2.667, 6.088, 19.809], [10.086, 1.038, 18.582], [11.249, 1.1, 22.348], [2.347, 3.202, 16.221], [8.655, 9.854, 23.432], [3.949, 6.29, 18.188], [2.159, 9.854, 21.867], [6.127, 0.507, 17.098], [6.565, 6.241, 17.828], [3.414, 2.851, 23.448], [3.297, 2.372, 17.757], [11.246, 4.6, 22.35], [8.985, 7.373, 19.117], [8.655, 6.353, 23.435], [3.414, 9.853, 23.448], [10.131, 9.851, 22.051], [1.009, 1.047, 20.159], [3.62, 4.28, 19.518], [7.406, 2.852, 21.845], [2.286, 2.753, 19.774], [6.009, 6.1, 14.648], [0.96, 6.463, 18.75], [8.654, 2.85, 23.434], [4.562, 8.102, 23.864], [5.993, 4.605, 22.328], [5.183, 4.676, 17.716], [7.664, 6.039, 15.877], [2.159, 2.847, 21.866], [4.877, 2.854, 22.049], [7.452, 6.284, 19.757], [4.872, 1.171, 18.606], [1.365, 4.85, 16.978], [5.992, 8.106, 22.326], [5.994, 1.105, 22.328], [6.186, 7.824, 20.04], [2.118, 8.104, 23.825], [9.801, 4.6, 23.866], [1.248, 9.905, 18.19], [11.248, 8.103, 22.35], [0.8, 8.469, 20.219], [4.097, 9.832, 18.475], [9.329, 9.765, 17.783], [2.118, 1.104, 23.825], [9.804, 1.099, 23.866], [1.12, 4.559, 20.244], [10.132, 6.352, 22.056], [4.561, 4.604, 23.863], [6.154, 1.294, 20.133], [10.37, 0.935, 13.629], [6.807, 4.189, 16.295], [7.38, 7.555, 12.136], [9.129, 9.186, 13.355], [4.174, 6.117, 14.457], [3.156, 2.341, 14.646], [8.505, 2.197, 17.73], [9.311, 9.289, 15.652], [10.964, 5.985, 15.61], [4.058, 7.837, 13.794], [4.153, 3.581, 10.778], [0.862, 4.246, 14.615], [7.872, 9.939, 11.199], [2.192, 6.738, 15.066], [3.376, 7.976, 19.931], [10.288, 2.603, 14.438], [8.028, 0.379, 15.587], [9.342, 6.17, 14.655], [7.686, 8.125, 15.859], [9.435, 5.359, 16.998], [2.685, 8.909, 14.679], [10.47, 4.757, 18.544], [7.198, 2.113, 16.291], [0.678, 2.005, 15.992], [10.477, 8.316, 18.476], [5.04, 8.233, 16.466]]}, "run_times": ["melt and quench of 2 cells with the learned potential PET-MAD, 64 runs (170 atoms): 2,195 to 5,505 s each on 4 vCPUs (AMD EPYC, Intel Xeon).", "r²SCAN relaxation, 126 runs (170 atoms): 146 to 971 s each on 16 vCPUs (AMD EPYC, Intel Xeon).", "HSE06 single point, 4 runs (170 atoms): 446 to 531 s each on 16 vCPUs (AMD EPYC)."]}